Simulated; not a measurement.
{"formula": "Mn2TiS4", "space_group": "C2/m", "property": "effective masses", "method": {"name": "r²SCAN without spin–orbit coupling or phonons, as the bare bands' conductivity masses, averaged over each edge's carriers at 300 K", "program": "The DFT code and BoltzTraP2 26.3.1", "known_error": "We have no test on magnets, whose masses depend strongly on the functional."}, "notes": ["A carrier's mass is the harmonic mean over directions.", "The distance to the next band is the least at one k-point, among the states within 0.1 eV of the edge.", "The moments are held in their order, which a real crystal may have lost at 300 K. Another order, even of nearly the same energy, can halve or double a heavy mass.", "Coordinates of k are in the reciprocal axes of the conventional cell.", "The remaining notes are on the crystal's structure and ground state.", "r²SCAN can choose the wrong magnetic order, or give one to a crystal that really has none."], "caution": "Some of these results are doubtful; see the notes after them.", "structure": {"cell": {"a": 12.641, "b": 3.553, "c": 6.261, "beta": 116.52}, "sites": [["Mn", "4i", 0.2742, 0, 0.3056], ["Ti", "2a", 0, 0, 0], ["S", "4i", 0.1132, 0, 0.4263], ["S", "4i", 0.3694, 0, 0.0261]], "relaxed_in": "r²SCAN", "starting_structure": "a calculated one from the Open Quantum Materials Database"}, "values": {"electron_mass_mₑ": 0.78, "electron_masses_by_direction_mₑ": {"along b": 0.35, "at 19° from c": 1.5, "at 19° from the normal to the bc plane": 3.1}, "electron_density_of_states_mass_mₑ": 1.2, "effective_density_of_conduction_states_at_300_K_per_cm3": 3.2e+19, "conduction_bottom_at": "Γ", "distance_to_the_next_conduction_band_of_its_spin_eV": 0.77, "hole_mass_mₑ": 1.2, "hole_masses_by_direction_mₑ": {"at 30° from the normal to the ab plane": 0.67, "along b": 1.3, "at 10° from [10−1]": 4.8}, "hole_density_of_states_mass_mₑ": 4.5, "effective_density_of_valence_states_at_300_K_per_cm3": 2.4e+20, "valence_top_at": "near k = (0.55, 0.28, −0.35)", "distance_to_the_next_valence_band_of_its_spin_eV": 0.1}, "ground_state": {"method": "r²SCAN", "program": "dft", "energy_above_hull_meV_per_atom": 64, "magnetic_order": "antiferromagnetic"}, "notes_on_the_results": {"notes": ["HSE06 puts the valence top near k = (0.06, 0.06, 0.44), so the holes' masses may differ from these.", "The gap of these bands, 0.11 eV, is well under HSE06's, 0.69, but HSE06 can overstate the gaps of such compounds, so either may be the nearer.", "The real crystal may be a metal, without these band edges.", "The remaining notes are on the crystal's structure and ground state.", "Calculated moments can open a gap as narrow as this crystal's in one that is really a metal, as r²SCAN's do in TaSe₂, though a real gap may also be wider."]}, "run_times": {"this_property": ["r²SCAN single point with band energies, 6 runs (7 atoms, 768 k-points, spin-polarised): from 20 s (bands at 121 k-points) to 30 s (bands at 320 k-points) on 16 vCPUs (AMD EPYC), summing to 2.5 min.", "BoltzTraP2, band interpolation and Boltzmann transport (7 atoms, 6 bands, 630 irreducible k-points): 14 s on 4 vCPUs (AMD EPYC).", "Together these used 41 vCPU-minutes."]}}